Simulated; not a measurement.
{"formula": "ZnMn2F6", "space_group": "P4_2/mnm", "property": "relaxed structure and formation energy", "method": {"name": "r²SCAN+U (U = 1.7 eV on Mn)", "program": "dft", "known_error": "On oxides and halides with a U in our tests, it missed measured formation enthalpies by 0.03 eV per atom and volumes by 1% on average. Its competing phases and elements may have used any of our builds. Put on one zero, their energies agreed within 0.13 meV per atom in nine of ten, but about one magnetic run in fifty ended in another state."}, "notes": ["A learned potential took the relaxation's first steps, and DFT finished it. No distortion of lower symmetry was looked for, except any that an order of spins or orbitals brings, so the crystal may be unstable against one.", "The hull is built from a list of measured and predicted phases of these elements, in the same method. Most of those were relaxed by a learned potential and then loosely by DFT, which in a few left the potential's cell as it was.", "The energies of the metals with a U, and of O₂, F₂ and Cl₂, each have a shift that is fitted to measured formation enthalpies.", "In our tests on fluorides of Cr and Co, the method favoured the metal's higher valence by about 0.2 eV per metal atom, which bears on the energy above the hull.", "A label such as F1 counts that element's sites, in the structure's order.", "The formation energy is relative to hcp Zn, Mn's fitted energy and F₂'s fitted energy.", "Our list of phases has no other structure of this formula, so none was compared.", "In our tests on five chlorides and bromides, the gap in r²SCAN with a U was up to 1.5 eV too narrow. We have tested no fluoride, whose gap may be several eV too narrow.", "r²SCAN+U can choose the wrong magnetic order, or give one to a crystal that really has none."], "structure": {"cell": {"a": 4.827, "c": 9.751}, "sites": [["Zn", "2a", 0, 0, 0], ["Mn", "4e", 0, 0, 0.3337], ["F", "4f", 0.2968, 0.2968, 0], ["F", "8j", 0.3077, 0.3077, 0.3392]], "relaxed_in": "r²SCAN+U (U = 1.7 eV on Mn)", "before_relaxation": {"source": "a calculated one from the Alexandria database", "space_group": "P4_2/mnm", "cell": {"a": 4.908, "c": 9.873}, "sites": [["Zn", "2a", 0, 0, 0], ["Mn", "4e", 0, 0, 0.3336], ["F", "4f", 0.2982, 0.2982, 0], ["F", "8j", 0.3074, 0.3074, 0.3382]]}}, "values": {"formation_energy_eV_per_atom": -2.834, "energy_above_hull_meV_per_atom": 3, "band_gap_eV": 3.36, "gap_is_direct": false, "least_direct_gap_eV": 3.62, "density_g_per_cm3": 4.23, "volume_Å3_per_atom": 12.62, "magnetic_order": "antiferromagnetic", "kind_of_order_is_decided_in_this_method": true, "net_moment_μB_per_formula_unit": 0.0, "dimensions_of_bonding": 3, "is_polar": false, "nearest_neighbours_Å": {"Zn–F": 2.03, "Mn–F": 2.1}, "neighbours": {"Zn": "6 F (2 at 2.03 and 4 at 2.05 Å) [ZnF₆ octahedron, angles 80 to 100°]", "Mn": "6 F (2 at 2.10, 2 at 2.13 and 2 at 2.14 Å) [MnF₆ octahedron, angles 76 to 102°]", "F1": "1 Zn at 2.03 Å and 2 Mn at 2.13 Å", "F2": "1 Zn at 2.05 Å and 2 Mn at 2.10 and 2.14 Å"}, "shortest_distances_of_other_pairs_Å": {"Mn–Mn": 3.24, "Zn–Mn": 3.25}, "lowest_mixture_of_other_formulas": [{"formula": "MnF2", "space_group": "P4_2/mnm", "share_of_atoms": 0.667, "formation_energy_eV_per_atom": -2.953, "structure_is_from": "the Materials Project"}, {"formula": "ZnF2", "space_group": "P4_2/mnm", "share_of_atoms": 0.333, "formation_energy_eV_per_atom": -2.605, "structure_is_from": "the Materials Project"}], "energy_above_that_mixture_meV_per_atom": 3}, "notes_on_the_results": {"notes": ["Through its 6 F, Zn shares edges with 2 Mn, and corners with 8 Mn. Through its 6 F, Mn shares edges with 1 Zn and 1 Mn, and corners with 4 Zn and 4 Mn (Mn–F–Mn 126°).", "The relaxed crystal is itself among the listed phases, one from Alexandria.", "Occupations of the d shells' natural orbitals, out of 1 for each spin, with U = 1.7 eV on Mn: Mn, majority 1.00 × 3, 0.99 × 2 and minority 0.07 × 2, 0.02 × 3.", "The band gap is indirect, from X to Γ. The least direct gap lies at Γ."]}, "run_times": {"relaxation_and_ground_state": ["The learned potential PET-OMat, first guess at the structure, which DFT may not use (18 atoms): 7 s on 4 vCPUs (AMD EPYC).", "r²SCAN+U single point, 10 runs (spin-polarised): from 11 s (18 atoms, 75 k-points, light settings) to 29 s (36 atoms, 32 k-points, light settings) on 4 vCPUs (AMD EPYC), summing to 3.3 min.", "r²SCAN+U single point, 8 runs (spin-polarised): from 8 s (36 atoms, 32 k-points, light settings) to 16 s (18 atoms, 192 k-points) on 16 vCPUs (AMD EPYC), summing to 96 s.", "r²SCAN+U relaxation (18 atoms, 75 k-points, spin-polarised, 6 steps): 10 s on 16 vCPUs (AMD EPYC).", "r²SCAN+U single point with band energies, 2 runs (18 atoms, 192 k-points, spin-polarised): 17 s (bands at 13 k-points) and 21 s (bands at 46 k-points) on 16 vCPUs (AMD EPYC).", "Together these used 52 vCPU-minutes."]}}